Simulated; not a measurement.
{"material": "amorphous Mg₀.₆Al₀.₄O₁.₂ on 3C-SiC", "family": "amorphous insulators on silicon, germanium and other cubic channels", "design": {"channel": "3C-SiC", "host": "Mg", "guest": "Al", "share": 0.4, "nitrogen": 0}, "what": "one cell of amorphous Mg₀.₆Al₀.₄O₁.₂", "formula": "Al24Mg36O72", "method": "Quenched from the melt with the learned potential PET-MAD, which also gave the vibrations, and relaxed with its cell in r²SCAN (our DFT code). The gap with vibrations is from one snapshot, so its difference from the gap at rest is noisy. A gap is at Γ. It passes over one filled level for every 20 anions, and up to as many empty ones that are spread over fewer than ten atoms. The optical permittivity is from r²SCAN in VASP.", "check_against_measurements": {"summary": "This method failed its check, against internal photoemission from one group on 12 channels and photoemission from seven groups on silicon. Between channels, a change in the insulator's conduction edge over the channel's valence edge was 0.68 eV off (root mean square), where 0.5 was allowed and predicting no change gives 0.70. A change of insulator was 0.69 eV off for electrons, against 0.64, and 0.87 for holes, against 0.92. Without silica, both were about twice as far off as predicting no change. Against internal photoemission, the conduction edges of insulators other than silica lay 0.5 eV too low on silicon, on average, and 0.5 eV too high on germanium. Barriers for holes were 0.7 eV too high on average, and Al₂O₃'s and HfO₂'s on silicon 0.9 to 2.3 eV too high. Nine of the alloy channels weren't compared, SiGe among them. The channel's gap, which the barrier for electrons subtracts, is unchecked, as are the density, the permittivity and the bonds.", "properties": {}}, "caveats": ["By our own rule, a cell is partly crystallised if its cations' strongest Bragg peak is over half a perfect crystal's. Glassy ones have 0.15 to 0.4 of it, and some lie between.", "The hybrid's gaps of these glasses can miss those of real films by about 2 eV either way. Silica's is 9.9 eV against a measured 8.9 (Afanas'ev and Stesmans, 2000)."], "quench_ps": 14.7, "partly_crystallised": false, "density_g_cm3": 2.844, "optical_permittivity_zz": 2.712, "gap_ev": {"r2scan": 3.827, "hse06": 4.848, "dielectric_dependent_pbe0": 6.719, "dielectric_dependent_pbe0_with_vibrations": 6.356}, "cations": {"Al": {"anions_around": 4.125, "median_bond_angstrom": 1.771}, "Mg": {"anions_around": 4.611, "median_bond_angstrom": 2.028}}, "largest_force_left_ev_angstrom": 0.033, "structure_from_learned_potential": {"lattice_angstrom": [[11.688, 0.0, 0.0], [0.0, 11.688, 0.0], [0.0, 0.0, 11.688]], "sites_fractional": [["Mg", 0.7905, 0.8434, 0.623], ["O", 0.9435, 0.6081, 0.1356], ["Al", 0.0467, 0.6684, 0.0469], ["O", 0.3444, 0.4989, 0.8738], ["O", 0.6109, 0.3585, 0.9937], ["O", 0.8851, 0.9195, 0.7683], ["Mg", 0.42, 0.0637, 0.8511], ["O", 0.2214, 0.7812, 0.4061], ["O", 0.8831, 0.9583, 0.5095], ["Al", 0.352, 0.0312, 0.5841], ["Mg", 0.6066, 0.0042, 0.7107], ["O", 0.793, 0.5035, 0.4137], ["Al", 0.2728, 0.857, 0.7808], ["Mg", 0.8261, 0.7814, 0.8695], ["Mg", 0.681, 0.1111, 0.2477], ["Al", 0.073, 0.5018, 0.6304], ["Al", 0.4746, 0.2395, 0.6564], ["O", 0.125, 0.8709, 0.791], ["O", 0.9724, 0.6892, 0.3977], ["Mg", 0.2828, 0.3891, 0.7518], ["O", 0.8035, 0.2786, 0.5507], ["Al", 0.1438, 0.2215, 0.2623], ["Al", 0.6215, 0.9453, 0.0021], ["Al", 0.3989, 0.598, 0.7569], ["Al", 0.1197, 0.6663, 0.4147], ["O", 0.2833, 0.9086, 0.6391], ["O", 0.838, 0.325, 0.798], ["Mg", 0.5137, 0.3579, 0.3828], ["O", 0.3345, 0.9171, 0.2172], ["O", 0.4878, 0.6897, 0.8513], ["O", 0.1241, 0.2533, 0.9362], ["Al", 0.8856, 0.4719, 0.135], ["O", 0.3996, 0.978, 0.4521], ["O", 0.9186, 0.3821, 0.2546], ["Mg", 0.0395, 0.4228, 0.3628], ["O", 0.4106, 0.6781, 0.5119], ["O", 0.7477, 0.104, 0.7046], ["O", 0.6088, 0.3018, 0.6834], ["O", 0.3083, 0.7129, 0.0128], ["Mg", 0.6845, 0.5411, 0.2901], ["Al", 0.287, 0.565, 0.997], ["Mg", 0.8986, 0.0449, 0.6485], ["Mg", 0.5799, 0.7162, 0.5581], ["O", 0.0004, 0.5663, 0.7444], ["O", 0.2514, 0.0778, 0.8164], ["Mg", 0.2654, 0.7398, 0.5778], ["Mg", 0.2684, 0.7646, 0.1709], ["Mg", 0.6454, 0.337, 0.1677], ["O", 0.5371, 0.5936, 0.0488], ["O", 0.8562, 0.1326, 0.3351], ["O", 0.2732, 0.1456, 0.2868], ["O", 0.3423, 0.4348, 0.3841], ["O", 0.3779, 0.1682, 0.9981], ["O", 0.024, 0.1437, 0.6793], ["Mg", 0.0912, 0.9454, 0.1593], ["Al", 0.8391, 0.4249, 0.5318], ["Mg", 0.1515, 0.0357, 0.6939], ["O", 0.3547, 0.4966, 0.6447], ["O", 0.3999, 0.2765, 0.7814], ["O", 0.1332, 0.3714, 0.6841], ["O", 0.5947, 0.0312, 0.8807], ["Mg", 0.6154, 0.4599, 0.6246], ["O", 0.7369, 0.4835, 0.133], ["Mg", 0.3268, 0.0716, 0.1432], ["O", 0.7665, 0.689, 0.2885], ["Mg", 0.4636, 0.3074, 0.9309], ["Al", 0.2544, 0.4633, 0.2617], ["Mg", 0.9977, 0.2485, 0.8118], ["O", 0.7598, 0.8967, 0.9692], ["Mg", 0.097, 0.2484, 0.5698], ["Mg", 0.9311, 0.7393, 0.2409], ["O", 0.0769, 0.9925, 0.3245], ["O", 0.1243, 0.2775, 0.4039], ["Al", 0.5489, 0.9513, 0.4569], ["O", 0.099, 0.7725, 0.1488], ["O", 0.9715, 0.9666, 0.0489], ["O", 0.1736, 0.3551, 0.1933], ["O", 0.2778, 0.704, 0.7495], ["O", 0.5497, 0.5964, 0.6866], ["O", 0.7186, 0.5698, 0.8881], ["O", 0.5482, 0.49, 0.4789], ["O", 0.9841, 0.737, 0.9256], ["Mg", 0.7287, 0.1811, 0.442], ["O", 0.5426, 0.4625, 0.2442], ["Al", 0.4278, 0.779, 0.9514], ["Al", 0.7516, 0.2572, 0.6937], ["Al", 0.9313, 0.9964, 0.3697], ["Mg", 0.852, 0.4962, 0.7926], ["O", 0.7746, 0.4925, 0.6459], ["O", 0.1439, 0.6189, 0.5584], ["O", 0.9286, 0.3952, 0.0143], ["O", 0.9882, 0.4357, 0.5225], ["O", 0.8987, 0.1469, 0.9162], ["Al", 0.8299, 0.6483, 0.4224], ["Mg", 0.5019, 0.8539, 0.2021], ["O", 0.655, 0.0357, 0.4007], ["Al", 0.6489, 0.5074, 0.0087], ["O", 0.4639, 0.0842, 0.6738], ["O", 0.6506, 0.9899, 0.1444], ["Al", 0.233, 0.1483, 0.9448], ["O", 0.0225, 0.1861, 0.1808], ["O", 0.4146, 0.6966, 0.2356], ["O", 0.5229, 0.8432, 0.0417], ["Al", 0.6262, 0.6562, 0.8007], ["Mg", 0.7254, 0.8411, 0.3571], ["O", 0.441, 0.2605, 0.5124], ["O", 0.8638, 0.8982, 0.2705], ["Al", 0.8902, 0.2355, 0.2284], ["O", 0.3803, 0.8976, 0.8722], ["O", 0.7143, 0.7624, 0.7525], ["Mg", 0.0903, 0.6963, 0.7938], ["O", 0.7452, 0.7368, 0.5058], ["O", 0.2353, 0.1232, 0.5581], ["Mg", 0.0076, 0.9068, 0.898], ["Mg", 0.0954, 0.3853, 0.0389], ["Mg", 0.2953, 0.2357, 0.4369], ["Mg", 0.0192, 0.1262, 0.028], ["Mg", 0.2434, 0.9765, 0.3597], ["O", 0.5542, 0.8332, 0.3613], ["Mg", 0.8228, 0.9472, 0.1157], ["O", 0.5949, 0.8923, 0.589], ["Al", 0.4639, 0.5689, 0.1733], ["O", 0.7739, 0.2207, 0.1318], ["O", 0.6339, 0.2576, 0.3178], ["Mg", 0.8082, 0.2811, 0.9694], ["Al", 0.4035, 0.5236, 0.5035], ["O", 0.1368, 0.5528, 0.0008], ["O", 0.1473, 0.5509, 0.3205], ["O", 0.1819, 0.0595, 0.058], ["Mg", 0.7915, 0.0335, 0.8599], ["O", 0.3289, 0.5081, 0.1347], ["Mg", 0.3917, 0.7741, 0.3802]]}, "structure_after_r2scan": {"lattice_angstrom": [[11.799, -0.111, -0.035], [-0.111, 11.25, 0.372], [-0.035, 0.372, 11.775]], "sites_fractional": [["Mg", 0.7473, 0.875, 0.5981], ["O", 0.9521, 0.6123, 0.1487], ["Al", 0.0553, 0.6669, 0.0553], ["O", 0.346, 0.4735, 0.879], ["O", 0.5935, 0.3872, 0.9924], ["O", 0.9044, 0.9153, 0.7935], ["Mg", 0.4284, 0.0804, 0.8534], ["O", 0.2064, 0.8011, 0.41], ["O", 0.8854, 0.9684, 0.5126], ["Al", 0.3542, 0.0319, 0.5886], ["Mg", 0.5668, 0.9378, 0.7412], ["O", 0.7868, 0.5094, 0.4135], ["Al", 0.2945, 0.8306, 0.7883], ["Mg", 0.8222, 0.7778, 0.8768], ["Mg", 0.681, 0.1128, 0.2479], ["Al", 0.072, 0.4985, 0.6294], ["Al", 0.4828, 0.2343, 0.6578], ["O", 0.1513, 0.8421, 0.8247], ["O", 0.9671, 0.6951, 0.3942], ["Mg", 0.2832, 0.3684, 0.7506], ["O", 0.7986, 0.2805, 0.5491], ["Al", 0.1285, 0.2035, 0.2739], ["Al", 0.6191, 0.9504, 0.0117], ["Al", 0.4117, 0.5818, 0.7486], ["Al", 0.1141, 0.6718, 0.4133], ["O", 0.2783, 0.9064, 0.649], ["O", 0.8379, 0.3179, 0.792], ["Mg", 0.5174, 0.3594, 0.3808], ["O", 0.339, 0.923, 0.2264], ["O", 0.5062, 0.6487, 0.8525], ["O", 0.1233, 0.25, 0.9364], ["Al", 0.8801, 0.4812, 0.128], ["O", 0.3931, 0.9878, 0.4546], ["O", 0.9074, 0.3889, 0.2521], ["Mg", 0.034, 0.4215, 0.3589], ["O", 0.3904, 0.6726, 0.4963], ["O", 0.7577, 0.0871, 0.6979], ["O", 0.6147, 0.3016, 0.682], ["O", 0.3234, 0.7067, 0.9865], ["Mg", 0.6871, 0.5464, 0.2821], ["Al", 0.2867, 0.5542, 0.9896], ["Mg", 0.9123, 0.0283, 0.6606], ["Mg", 0.5628, 0.7074, 0.5159], ["O", 0.0049, 0.5552, 0.7453], ["O", 0.2601, 0.0646, 0.8432], ["Mg", 0.2615, 0.7407, 0.5773], ["Mg", 0.2913, 0.7868, 0.1283], ["Mg", 0.6385, 0.3462, 0.1586], ["O", 0.546, 0.633, 0.0547], ["O", 0.8512, 0.1397, 0.3324], ["O", 0.2721, 0.1538, 0.2973], ["O", 0.3377, 0.4279, 0.3826], ["O", 0.376, 0.1822, 0.0114], ["O", 0.0354, 0.1308, 0.6938], ["Mg", 0.0986, 0.9394, 0.1708], ["Al", 0.8409, 0.4304, 0.5326], ["Mg", 0.167, 0.0269, 0.7154], ["O", 0.3719, 0.4752, 0.6452], ["O", 0.4101, 0.2611, 0.7854], ["O", 0.1346, 0.3635, 0.6833], ["O", 0.5983, 0.0427, 0.8887], ["Mg", 0.6218, 0.4654, 0.6114], ["O", 0.7345, 0.5019, 0.1226], ["Mg", 0.3297, 0.0898, 0.1594], ["O", 0.7597, 0.703, 0.2831], ["Mg", 0.4508, 0.3289, 0.9311], ["Al", 0.2482, 0.4657, 0.2608], ["Mg", 1.0, 0.2437, 0.8102], ["O", 0.7515, 0.8897, 0.9818], ["Mg", 0.1011, 0.2387, 0.5743], ["Mg", 0.9182, 0.7449, 0.2378], ["O", 0.0773, 0.0255, 0.3221], ["O", 0.1108, 0.2681, 0.4086], ["Al", 0.5363, 0.9499, 0.4546], ["O", 0.1274, 0.773, 0.135], ["O", 0.9798, 0.9499, 0.0584], ["O", 0.1621, 0.3559, 0.2026], ["O", 0.2967, 0.683, 0.7406], ["O", 0.5567, 0.608, 0.6661], ["O", 0.7304, 0.593, 0.8779], ["O", 0.545, 0.5035, 0.4681], ["O", 0.9765, 0.7206, 0.9355], ["Mg", 0.7312, 0.1773, 0.4429], ["O", 0.5439, 0.468, 0.2385], ["Al", 0.4641, 0.7509, 0.9513], ["Al", 0.7518, 0.244, 0.6911], ["Al", 0.9313, 0.0067, 0.3719], ["Mg", 0.8538, 0.4957, 0.7891], ["O", 0.7796, 0.5062, 0.6407], ["O", 0.1439, 0.6174, 0.5548], ["O", 0.9216, 0.4047, 0.011], ["O", 0.9875, 0.4382, 0.5208], ["O", 0.8948, 0.1388, 0.9276], ["Al", 0.8225, 0.6602, 0.4224], ["Mg", 0.503, 0.861, 0.2043], ["O", 0.6568, 0.0247, 0.4007], ["Al", 0.6457, 0.5352, 0.9995], ["O", 0.4666, 0.0743, 0.6786], ["O", 0.6499, 0.9776, 0.1588], ["Al", 0.2366, 0.1476, 0.958], ["O", 0.0131, 0.1994, 0.1682], ["O", 0.4068, 0.7004, 0.2258], ["O", 0.4992, 0.8632, 0.0426], ["Al", 0.6341, 0.6663, 0.7763], ["Mg", 0.7136, 0.8581, 0.3408], ["O", 0.4467, 0.2605, 0.5139], ["O", 0.869, 0.911, 0.2717], ["Al", 0.8829, 0.2423, 0.2187], ["O", 0.4307, 0.8701, 0.8358], ["O", 0.6954, 0.8072, 0.7596], ["Mg", 0.0901, 0.672, 0.822], ["O", 0.735, 0.7495, 0.4955], ["O", 0.2414, 0.1321, 0.5722], ["Mg", 0.0214, 0.8905, 0.9105], ["Mg", 0.0841, 0.3717, 0.0488], ["Mg", 0.2958, 0.2457, 0.4382], ["Mg", 0.0217, 0.1184, 0.0301], ["Mg", 0.2413, 0.9815, 0.3682], ["O", 0.5403, 0.8279, 0.3649], ["Mg", 0.8275, 0.9562, 0.1118], ["O", 0.573, 0.8812, 0.5851], ["Al", 0.4616, 0.5757, 0.169], ["O", 0.764, 0.225, 0.1264], ["O", 0.6313, 0.2579, 0.314], ["Mg", 0.8122, 0.2782, 0.9649], ["Al", 0.398, 0.5155, 0.4984], ["O", 0.1377, 0.5532, 0.9934], ["O", 0.1483, 0.5569, 0.3224], ["O", 0.1842, 0.0633, 0.0787], ["Mg", 0.7898, 0.0243, 0.8568], ["O", 0.331, 0.5039, 0.1314], ["Mg", 0.3667, 0.777, 0.3622]]}, "run_times": ["r²SCAN and HSE06 on the channel's crystal in our DFT code (8 atoms): 9 s on 16 vCPUs (AMD EPYC).", "melt, quench and vibrations of the glass with PET-MAD, 6 runs (132 atoms): 1,480 to 3,333 s each on 4 vCPUs (AMD EPYC, Intel Xeon).", "r²SCAN relaxation of the glass in our DFT code, 6 runs (132 atoms): 103 to 296 s each on 16 vCPUs (AMD EPYC).", "levels of the glass in our DFT code, once with HSE06 and twice with dielectric-dependent PBE0, 6 runs (132 atoms): 271 to 443 s each on 16 vCPUs (AMD EPYC).", "melt and quench of the insulator on the channel with PET-MAD, 10 runs (249 atoms): 792 to 1,650 s each on 16 vCPUs (AMD EPYC, Intel Xeon).", "r²SCAN relaxation of the stack in our DFT code, 10 runs (249 atoms): 67 to 174 s each on 16 vCPUs (AMD EPYC, Intel Xeon)."]}